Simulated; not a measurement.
{"formula": "Cs2SeO3", "space_group": "P-3m1", "property": "relaxed structure and formation energy", "method": {"name": "r²SCAN", "program": "dft", "known_error": "On oxides and halides in our tests, it missed measured formation enthalpies by 0.07 eV per atom and volumes by 1% on average. Its competing phases and elements may have used any of our builds. Put on one zero, their energies agreed within 0.13 meV per atom in nine of ten, but about one magnetic run in fifty ended in another state."}, "notes": ["The hull is built from a list of measured and predicted phases of these elements, in the same method. Most of those were relaxed by a learned potential and then loosely by DFT, which in a few left the potential's cell as it was.", "A label such as Cs1 counts that element's sites, in the structure's order.", "The formation energy is relative to bcc Cs, trigonal Se and O₂ molecules.", "The gap in r²SCAN is typically 20 to 30% too narrow, by our tests."], "structure": {"cell": {"a": 6.631, "c": 7.916}, "sites": [["Cs", "1a", 0, 0, 0], ["Cs", "1b", 0, 0, 0.5], ["Cs", "2d", "1/3", "2/3", 0.1534], ["Se", "2d", "1/3", "2/3", 0.6804], ["O", "6i", 0.1996, 0.8004, 0.7715]], "relaxed_in": "r²SCAN", "before_relaxation": {"source": "a calculated one from the Open Quantum Materials Database", "space_group": "P-3", "cell": {"a": 6.628, "c": 7.738}, "sites": [["Cs", "1a", 0, 0, 0], ["Cs", "1b", 0, 0, 0.5], ["Cs", "2d", "1/3", "2/3", 0.1568], ["Se", "2d", "1/3", "2/3", 0.6753], ["O", "6g", 0.1706, 0.3969, 0.7693]]}}, "values": {"formation_energy_eV_per_atom": -1.586, "energy_above_hull_meV_per_atom": 0, "cohesive_energy_eV_per_atom": 3.65, "band_gap_eV": 4.63, "gap_is_direct": false, "least_direct_gap_eV": 4.72, "density_g_per_cm3": 4.33, "volume_Å3_per_atom": 25.12, "magnetic_order": "none", "dimensions_of_bonding": 3, "is_polar": false, "nearest_neighbours_Å": {"Se–O": 1.7, "Cs–O": 2.92}, "neighbours": {"Cs1": "6 O at 2.92 Å [CsO₆ octahedron, angles 86 to 94°]", "Cs2": "6 O at 3.14 Å [CsO₆ octahedron, angles 78 to 102°]", "Cs3": "9 O at 3.39 Å, 5 Se (1 at 3.74, 3 at 4.05 and 1 at 4.17 Å) and 3 Cs at 4.02 Å", "Se": "3 O at 1.70 Å and 8 Cs at 3.74 to 4.17 Å", "O": "1 Se at 1.70 Å and 5 Cs (1 at 2.92, 1 at 3.14 and 3 at 3.39 Å)"}, "shortest_distances_of_other_pairs_Å": {"Cs–Cs": 3.96}, "lowest_mixture_of_other_formulas": [{"formula": "Cs2SeO4", "space_group": "Pnma", "share_of_atoms": 0.875, "formation_energy_eV_per_atom": -1.561, "structure_is_from": "the Materials Project"}, {"formula": "Cs2Se", "space_group": "Fm-3m", "share_of_atoms": 0.125, "formation_energy_eV_per_atom": -1.285, "structure_is_from": "the Materials Project"}], "energy_above_that_mixture_meV_per_atom": -59}, "notes_on_the_results": {"notes": ["DFT reaches this structure both by itself and after a learned potential has taken the relaxation's first steps. No distortion of lower symmetry was looked for, except any that an order of spins or orbitals brings, so the crystal may be unstable against one.", "The crystal's relaxation began in space group P-3 with 12 atoms in the primitive cell, and ended within 0.03 Å of the higher symmetry of space group P-3m1.", "Another structure of this formula, one built by analogy with a form of Na₂SeO₃, in space group Pnma, lies 1 meV per atom below the crystal, which counts as a tie, and has nearly the same volume.", "The relaxed crystal is itself among the listed phases, one built by analogy with a form of Cs₂TeO₃.", "No moments survive from a start with parallel spins.", "The band gap is indirect, from L to K. The least direct gap lies at a point near k = (0.36, 0.01, 0.34). Here k is in the reciprocal axes of the conventional cell."]}, "run_times": {"relaxation_and_ground_state": ["The learned potential PET-MAD, first guess at the structure, which DFT may not use (12 atoms): 17 s on 4 vCPUs (AMD EPYC).", "r²SCAN single point, 2 runs (12 atoms, 36 k-points, spin-polarised): 11 to 19 s each on 4 vCPUs (Intel Xeon).", "r²SCAN relaxation, 2 runs (12 atoms): 11 s (18 k-points, 6 steps) and 21 s (36 k-points, 9 steps) on 4 vCPUs (Intel Xeon).", "r²SCAN relaxation (12 atoms, 150 k-points, 2 steps): 11 s on 16 vCPUs (Intel Xeon).", "r²SCAN single point with band energies, 3 runs (12 atoms, 36 k-points): from 13 s (bands at 22 k-points) to 17 s (bands at 40 k-points) on 4 vCPUs (Intel Xeon), summing to 44 s.", "Together these used 11 vCPU-minutes."]}}